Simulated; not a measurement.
{"material": "amorphous Al₄₃Sc₂₉Hf₂₈ oxide", "family": "amorphous high-κ oxides", "design": {"base": "Al", "second": "Sc", "second_percent": 29, "third": "Hf", "third_percent": 28, "fourth": null, "fourth_percent": 0, "nitrogen": 0}, "nominal_atomic_percent": {"Al": 16.29, "Hf": 10.61, "O": 62.12, "Sc": 10.98}, "method": "One cell of this glass, which learned potentials quenched from the melt and DFT then relaxed. One cell's values scatter about the glass's. Springs kept the hot anions from pairing. So fast a quench leaves more disorder than a real glass has, and the composition may really crystallise or unmix. VASP then calculated the cells in r²SCAN+rVV10 at one k-point, without spin. A cell counts as relaxed if no force is over 0.15 eV/Å. A learned potential proposes how the ions follow a strain or a field, and directions in which it slides are pinned. That can leave one cell's modulus a fifth too high. The moduli are Voigt's averages, an upper bound. Neighbours are counted within 1.32 times the cation's usual distance to its three nearest anions, and their means are over the cations. The mean bond length averages each kind of bond's median. The formation energy is from the elements' crystals and molecules, whose runs had their own cutoff and k-meshes, with no correction. The electrons' responses are plain r²SCAN's. The spectrum is of independent electrons on a finer mesh, with the empty bands raised by HSE06's shift. Tauc's line is fitted where α is 30,000 to 200,000 per cm, and no gap is given where it ends well below the cells' lowest transitions. The index is at 633 nm, from ε∞ in a finite field, with that spectrum's dispersion.", "check_against_measurements": {"summary": "Against measurements on dense films and bulk glasses of oxides and oxynitrides, this method's mean error, and its root-mean-square error in a change, were: density 1% low and 5% (45 cases); Young's modulus 18% low and 21% (29 cases); index 1% high and 3% (34 cases); dielectric constant κ 3% low and 37% (76 cases); Tauc gap 13% low and 23% (31 cases, and 1 with no value). Over amorphous materials of all sorts, they were 1% high and 2% for 50 bond lengths, and 1% high and 13% for 53 coordination numbers. No formation energy or thermal conductivity was compared.", "properties": {"density": {"bar": "met", "least_change_taken_as_resolved": "12%"}, "Young's modulus": {"bar": "missed, with an error in a change of 21% (23% among films), against a bar of 11% and 64% for predicting no change", "least_change_taken_as_resolved": "26%"}, "refractive index": {"bar": "missed, with an error in a change of 4.1% among films, against a bar of 3.5% and 19% for predicting no change", "least_change_taken_as_resolved": "7%"}, "dielectric constant κ": {"bar": "missed, with an error in a change of 37% (45% among films), against a bar of 15% and 90% for predicting no change", "least_change_taken_as_resolved": "57%"}, "Tauc gap": {"bar": "missed, with an error in a change of 23%, against a bar of 9% and 39% for predicting no change", "least_change_taken_as_resolved": "26%"}, "mean bond length": {"bar": "missed, with an error in a change of 2.7% among films, against a bar of 2% and 22% for predicting no change", "least_change_taken_as_resolved": "4%"}, "mean coordination number": {"bar": "missed, with an error in a change of 13% (15% among films), against a bar of 10% and 69% for predicting no change", "least_change_taken_as_resolved": "17%"}}}, "atoms_in_the_cell": {"Al": 17, "Hf": 10, "O": 62, "Sc": 11}, "density_g_per_cm3": 5.146, "youngs_modulus_gpa": 140.702, "mean_coordination": 5.263, "mean_bond_length_angstrom": 1.974, "formation_energy_ev_per_atom": -3.516, "bulk_modulus_gpa": 117.831, "shear_modulus_gpa": 54.075, "failures": [], "structure_from_the_learned_potential": {"cubic_cell_side_angstrom": 10.639, "positions_angstrom": {"Al": [[1.719, 8.904, 1.223], [8.252, 7.858, 6.168], [6.477, 0.015, 5.965], [0.308, 9.239, 7.536], [9.622, 1.439, 9.321], [6.41, 2.171, 3.211], [9.509, 9.489, 10.293], [5.931, 8.188, 8.26], [4.296, 2.894, 10.166], [5.249, 0.751, 8.318], [3.523, 3.587, 2.425], [9.997, 4.322, 7.475], [2.765, 7.452, 9.417], [8.064, 6.598, 9.234], [9.709, 4.766, 10.367], [2.038, 4.575, 8.698], [7.005, 0.955, 10.622]], "Hf": [[3.806, 9.389, 3.868], [3.345, 9.295, 7.227], [9.364, 3.206, 4.513], [3.42, 6.495, 2.211], [4.765, 9.236, 0.615], [9.152, 7.476, 1.7], [1.368, 2.596, 0.145], [1.064, 1.233, 3.643], [0.542, 5.179, 2.805], [7.7, 2.457, 7.304]], "O": [[4.728, 2.678, 3.4], [10.208, 5.823, 1.094], [4.741, 7.582, 7.035], [6.662, 4.203, 7.538], [1.685, 8.284, 8.271], [8.191, 0.922, 6.073], [9.726, 2.931, 10.582], [7.741, 1.54, 9.057], [7.538, 6.635, 5.1], [8.674, 7.934, 10.34], [1.474, 10.369, 6.832], [1.109, 4.417, 7.228], [4.171, 8.603, 9.228], [2.641, 8.352, 5.484], [8.713, 4.088, 6.245], [9.893, 10.044, 8.683], [2.984, 10.064, 0.909], [4.553, 10.133, 5.648], [10.483, 7.048, 3.248], [6.427, 9.946, 10.574], [3.133, 5.902, 8.675], [0.889, 4.424, 9.979], [5.351, 1.542, 9.879], [0.295, 10.016, 4.104], [2.886, 3.038, 9.043], [0.415, 2.244, 5.279], [2.311, 7.409, 0.457], [7.962, 5.277, 10.521], [9.314, 1.358, 3.532], [9.717, 2.62, 7.946], [2.381, 5.801, 4.187], [4.858, 7.28, 1.005], [7.303, 3.427, 4.16], [2.275, 8.355, 2.867], [0.652, 1.492, 1.684], [9.495, 5.541, 8.642], [0.019, 4.76, 4.734], [4.78, 5.001, 6.049], [6.179, 6.718, 9.336], [7.344, 9.173, 5.365], [0.007, 9.003, 0.926], [8.438, 8.971, 2.963], [2.972, 2.516, 6.176], [3.295, 2.622, 0.934], [5.78, 1.609, 6.849], [7.353, 6.712, 2.148], [6.247, 0.833, 4.331], [8.918, 0.44, 0.204], [7.085, 1.868, 1.572], [3.542, 0.466, 8.108], [4.725, 4.953, 2.152], [2.233, 4.937, 1.713], [4.674, 7.349, 3.869], [7.686, 7.669, 7.785], [9.79, 3.703, 2.595], [10.001, 8.393, 6.189], [2.063, 3.136, 3.439], [0.843, 1.339, 9.401], [2.917, 0.534, 3.882], [5.323, 9.446, 2.6], [5.145, 4.377, 10.031], [6.031, 9.907, 7.746]], "Sc": [[1.911, 1.546, 7.578], [6.141, 5.669, 0.702], [4.327, 1.611, 5.069], [9.212, 1.943, 1.62], [0.823, 8.176, 4.536], [1.814, 3.932, 5.298], [5.152, 5.303, 8.229], [6.75, 4.867, 5.54], [6.734, 7.988, 3.549], [3.816, 6.587, 5.471], [8.922, 10.288, 4.442]]}}, "structure_relaxed_by_dft": {"cubic_cell_side_angstrom": 10.637, "positions_angstrom": {"Al": [[1.714, 8.912, 1.223], [8.251, 7.856, 6.164], [6.479, 0.023, 5.958], [0.314, 9.237, 7.531], [9.617, 1.437, 9.321], [6.392, 2.169, 3.206], [9.499, 9.48, 10.283], [5.941, 8.193, 8.262], [4.291, 2.903, 10.162], [5.261, 0.748, 8.326], [3.512, 3.598, 2.425], [9.99, 4.33, 7.47], [2.755, 7.448, 9.412], [8.057, 6.59, 9.233], [9.703, 4.758, 10.365], [2.033, 4.575, 8.699], [7.004, 0.955, 10.624]], "Hf": [[3.807, 9.392, 3.875], [3.357, 9.298, 7.232], [9.36, 3.177, 4.528], [3.416, 6.502, 2.207], [4.757, 9.239, 0.607], [9.163, 7.472, 1.705], [1.367, 2.59, 0.144], [1.067, 1.232, 3.641], [0.531, 5.161, 2.813], [7.695, 2.462, 7.312]], "O": [[4.713, 2.69, 3.402], [10.189, 5.8, 1.109], [4.752, 7.584, 7.031], [6.655, 4.207, 7.537], [1.678, 8.272, 8.26], [8.195, 0.948, 6.05], [9.732, 2.923, 10.59], [7.739, 1.533, 9.063], [7.536, 6.638, 5.092], [8.671, 7.921, 10.34], [1.482, 10.365, 6.831], [1.105, 4.419, 7.229], [4.162, 8.597, 9.221], [2.654, 8.357, 5.479], [8.703, 4.086, 6.246], [9.887, 10.04, 8.672], [2.974, 10.071, 0.888], [4.562, 10.127, 5.649], [10.481, 7.039, 3.255], [6.419, 9.943, 10.539], [3.13, 5.901, 8.667], [0.884, 4.424, 9.98], [5.35, 1.55, 9.884], [0.322, 10.001, 4.091], [2.881, 3.037, 9.041], [0.426, 2.237, 5.294], [2.312, 7.413, 0.461], [7.952, 5.26, 10.51], [9.346, 1.334, 3.539], [9.702, 2.634, 7.956], [2.369, 5.815, 4.192], [4.859, 7.282, 1.009], [7.298, 3.408, 4.158], [2.281, 8.36, 2.862], [0.657, 1.479, 1.68], [9.489, 5.545, 8.64], [0.006, 4.749, 4.745], [4.787, 5.008, 6.041], [6.176, 6.73, 9.345], [7.35, 9.179, 5.366], [0.002, 8.994, 0.925], [8.442, 8.971, 2.965], [2.971, 2.525, 6.177], [3.294, 2.635, 0.936], [5.784, 1.612, 6.853], [7.356, 6.711, 2.148], [6.226, 0.835, 4.328], [8.917, 0.431, 0.203], [7.082, 1.86, 1.578], [3.554, 0.473, 8.101], [4.722, 4.958, 2.159], [2.23, 4.936, 1.717], [4.673, 7.356, 3.864], [7.684, 7.656, 7.777], [9.784, 3.676, 2.608], [10.0, 8.403, 6.174], [2.047, 3.149, 3.439], [0.837, 1.338, 9.388], [2.923, 0.544, 3.887], [5.314, 9.449, 2.588], [5.134, 4.388, 10.022], [6.034, 9.906, 7.734]], "Sc": [[1.912, 1.543, 7.578], [6.138, 5.671, 0.707], [4.328, 1.613, 5.073], [9.217, 1.926, 1.63], [0.843, 8.157, 4.531], [1.812, 3.937, 5.306], [5.153, 5.318, 8.22], [6.751, 4.862, 5.528], [6.728, 7.989, 3.536], [3.821, 6.596, 5.467], [8.95, 10.268, 4.456]]}}, "run_times": ["melt and quench on the learned potential PET-MAD-S 1.6 (with VASP's single points, to correct its pressure), 6 runs (98 to 103 atoms): 6,116 to 10,723 s each on 4 vCPUs (AMD EPYC).", "r²SCAN+rVV10 relaxation in VASP, 6 runs (98 to 103 atoms): 355 to 1,114 s each on 16 vCPUs (AMD EPYC, Intel Xeon).", "r²SCAN response to a field in VASP, 4 runs (103 atoms): 1,200 to 1,422 s each on 16 vCPUs (AMD EPYC, Intel Xeon).", "r²SCAN+rVV10 force constants in VASP, 4 runs (103 atoms): 519 to 1,603 s each on 16 vCPUs (AMD EPYC, Intel Xeon).", "r²SCAN+rVV10 elastic constants in VASP, 6 runs (98 to 103 atoms): 1,021 to 2,750 s each on 16 vCPUs (AMD EPYC, Intel Xeon).", "HSE06 levels in VASP, 4 runs (103 atoms): 141 to 280 s each on 16 vCPUs (AMD EPYC, Intel Xeon).", "r²SCAN optical spectrum in VASP, 4 runs (103 atoms): 685 to 871 s each on 16 vCPUs (AMD EPYC, Intel Xeon)."]}